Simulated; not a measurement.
{"formula": "MgFePd4Ga2", "space_group": "P4/mmm", "property": "magnetocrystalline anisotropy and orbital moments", "method": {"name": "r²SCAN with spin–orbit coupling, in the projected form, by second variation, summed by tetrahedra", "program": "dft", "known_error": "On 20 ferromagnetic metals in our tests, given their measured structures and orders, it had the measured easy direction for 16 and the anisotropy constant within a factor of two for 10, but another order can reverse its sign. r²SCAN has no unique form for spins that can tilt. On 60 random magnets with small cells, in the DFT code but with smearing, older PAW data and coarser k-meshes, the spin–orbit part in its multicollinear form, which we trust less, differed from the projected form's by a median of 21%, and had the other sign for 6. In the projected form, second variation came within 10% of self-consistent runs for 56 of the 58 of those that had both."}, "notes": ["The anisotropy is for 0 K, and includes the dipolar energy. We haven't tested the orbital moments against measurements.", "The remaining notes are on the crystal's structure and ground state.", "r²SCAN puts the magnetic metals Cr, Fe and Co too low in energy beside many of their compounds, so one that has been made can seem unstable, most of all where that element is among its competing phases.", "r²SCAN can give a metal moments that are too large, or that the real one lacks, and can choose the wrong order."], "structure": {"cell": {"a": 4.378, "c": 6.06}, "sites": [["Mg", "1a", 0, 0, 0], ["Fe", "1d", 0.5, 0.5, 0.5], ["Pd", "4i", 0, 0.5, 0.259], ["Ga", "1b", 0, 0, 0.5], ["Ga", "1c", 0.5, 0.5, 0]], "relaxed_in": "r²SCAN", "starting_structure": "a calculated one from the Open Quantum Materials Database"}, "values": {"anisotropy_constant_MJ_per_m3": 0.17, "anisotropy_energy_meV_per_magnetic_atom": 0.13, "easy_axis": "c", "direction_is_clear_of_the_k_point_error": true, "orbital_moments_μB": {"spins along c": {"Fe": 0.052, "Pd": 0.007}, "spins along a": {"Fe": 0.048, "Pd": 0.01}}}, "ground_state": {"method": "r²SCAN", "program": "dft", "energy_above_hull_meV_per_atom": 56, "magnetic_order": "antiferromagnetic"}, "notes_on_the_results": {"notes": ["In the calculated order, spins are parallel out to 4.38 Å, and opposed in all of the Fe–Fe pairs at 6.06 Å and in none at 6.19 Å. The real crystal's pattern can be another.", "Spin–orbit coupling is added to the collinear state by second variation. In r²SCAN the spin moments within atomic spheres are Fe ±3.30, Pd ±0.08 μB.", "The easy axis is c. Spins at right angles to it, along a, cost 0.127 meV per magnetic atom more, so K = 0.175 MJ/m³, to within about 0.017 from the k-points and how they are summed.", "In meV per magnetic atom, the energy along a less that along c is made of +0.174 from spin–orbit coupling in second variation with smearing, +0.004 from removing the smearing and −0.051 from the dipolar fields between the atoms (without a sample's shape). Half the change in each element's spin–orbit energy is Mg −0.001, Fe +0.176, Pd +0.007, Ga −0.008. That splits what two elements cause together equally between them, and would add up to the first part if second order were exact.", "Orbital moments are means over a site's atoms, projected on orthogonalised (Löwdin) atomic orbitals, in second variation, and positive where parallel to the atom's spin.", "The dipolar part is summed over the spin density of the run without spin–orbit coupling. It leaves out each atom's field on itself, taking an atom to be all the points that lie nearest to it.", "In its projected form, r²SCAN sees the spin density only along the direction that is being tested, so a tilt of the spins away from that direction has no exchange field.", "The finest k-mesh has 1,944 points. The directions' energies are summed on it by tetrahedra, which have no smearing but converge more slowly with the k-mesh. The density, the spin and orbital moments and the elements' shares have a Gaussian smearing of 0.1 eV. The PAW data and the cutoff, of 561 eV, are the defaults of the DFT code."]}, "run_times": {"this_property": ["r²SCAN single point (16 atoms, 243 k-points, spin-polarised): 21 s on 8 vCPUs (Intel Xeon).", "NumPy and SciPy, dipolar sum over the spin density: 5 s on 8 vCPUs (Intel Xeon).", "r²SCAN single point with force-theorem magnetic anisotropy, continued from the converged state (16 atoms, 243 k-points, 1,944-point k-mesh for the non-self-consistent bands, spin-polarised): 5.9 min on 8 vCPUs (Intel Xeon).", "Together these used 51 vCPU-minutes."]}}